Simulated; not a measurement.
{"formula": "Sc4SeS4", "space_group": "C2/m", "property": "relaxed structure and formation energy", "method": {"name": "r²SCAN", "program": "dft", "known_error": "On compounds other than oxides and halides in our tests, it missed measured formation enthalpies by 0.06 eV per atom and volumes by 1.6% on average."}, "notes": ["A learned potential took the relaxation's first steps, and DFT finished it. No distortion of lower symmetry was looked for, except any that an order of spins or orbitals brings, so the crystal may be unstable against one.", "The hull is built from a list of measured and predicted phases of these elements, in the same method. Most of those were relaxed by a learned potential and then loosely by DFT, which in a few left the potential's cell as it was.", "In our tests the cohesive energies of 22 transition metals missed by 0.4 eV per atom on average, and a compound carries its elements' errors in proportion.", "The states at the Fermi level are averaged over about 0.1 eV.", "A label such as Sc1 counts that element's sites, in the structure's order.", "The formation energy is relative to hcp Sc (ferromagnetic in r²SCAN, unlike the real metal; the moments lower it by about 40 meV per atom), trigonal Se and orthorhombic S₈.", "Our list of phases has no other structure of this formula, so none was compared."], "structure": {"cell": {"a": 12.435, "b": 3.709, "c": 9.168, "beta": 120.13}, "sites": [["Sc", "4i", 0.2099, 0, 0.3132], ["Sc", "4i", 0.3986, 0, 0.1137], ["Se", "2a", 0, 0, 0], ["S", "4i", 0.2037, 0, 0.8035], ["S", "4i", 0.3955, 0, 0.6059]], "relaxed_in": "r²SCAN", "before_relaxation": {"source": "a calculated one from the Alexandria database", "space_group": "C2/m", "cell": {"a": 12.467, "b": 3.712, "c": 9.204, "beta": 120.29}, "sites": [["Sc", "4i", 0.2101, 0, 0.3134], ["Sc", "4i", 0.3976, 0, 0.1125], ["Se", "2a", 0, 0, 0], ["S", "4i", 0.2028, 0, 0.8019], ["S", "4i", 0.3959, 0, 0.6065]]}}, "values": {"formation_energy_eV_per_atom": -2.125, "energy_above_hull_meV_per_atom": 43, "cohesive_energy_eV_per_atom": 5.51, "band_gap_eV": 0.0, "states_at_fermi_level_per_eV_per_atom": 0.44, "unenhanced_sommerfeld_coefficient_mJ_per_K2_per_mol_of_atoms": 1.03, "density_g_per_cm3": 3.51, "volume_Å3_per_atom": 20.32, "magnetic_order": "none", "dimensions_of_bonding": 3, "is_polar": false, "nearest_neighbours_Å": {"Sc–S": 2.51, "Sc–Se": 2.73}, "neighbours": {"Sc1": "5 S (1 at 2.51, 2 at 2.59 and 2 at 2.63 Å) and 1 Se at 2.74 Å [ScS₅Se octahedron, angles 87 to 95°]", "Sc2": "4 S (1 at 2.56, 2 at 2.57 and 1 at 2.65 Å) and 2 Se at 2.73 Å [ScS₄Se₂ octahedron, angles 86 to 96°]", "Se": "6 Sc (4 at 2.73 and 2 at 2.74 Å)", "S1": "5 Sc (2 at 2.57, 2 at 2.63 and 1 at 2.65 Å)", "S2": "4 Sc (1 at 2.51, 1 at 2.56 and 2 at 2.59 Å)"}, "shortest_distances_of_other_pairs_Å": {"Sc–Sc": 3.57}, "lowest_mixture_of_other_formulas": [{"formula": "Sc5S6", "space_group": "C2/m", "share_of_atoms": 0.815, "formation_energy_eV_per_atom": -2.213, "structure_is_from": "Alexandria"}, {"formula": "Sc2Se3", "space_group": "Fddd", "share_of_atoms": 0.185, "formation_energy_eV_per_atom": -1.97, "structure_is_from": "the Materials Project"}], "energy_above_that_mixture_meV_per_atom": 43}, "notes_on_the_results": {"notes": ["No lower state came from starting with parallel or opposed spins."]}, "run_times": {"relaxation_and_ground_state": ["The learned potential PET-MAD, first guess at the structure, which DFT may not use (9 atoms): 17 s on 4 vCPUs (AMD EPYC).", "r²SCAN single point, 4 runs (9 atoms): from 8 s (240 k-points, light settings) to 19 s (54 k-points, spin-polarised) on 4 vCPUs (AMD EPYC), summing to 50 s.", "r²SCAN single point, 10 runs: from 6 s to 27 s (both of those: 9 atoms, 200 k-points, spin-polarised, light settings) on 16 vCPUs, summing to 2.7 min.", "r²SCAN relaxation (9 atoms, 216 k-points, 5 steps): 12 s on 16 vCPUs (AMD EPYC).", "r²SCAN single point with band energies (9 atoms, 288 k-points, bands at 314 k-points): 8 s on 16 vCPUs (AMD EPYC).", "Together these used 54 vCPU-minutes."]}}